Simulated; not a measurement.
{"formula": "NH4Y(SO4)2·H2O", "space_group": "P2_1/c", "property": "Bader charges", "method": {"name": "r²SCAN, with Bader's analysis of the density", "program": "our DFT code", "known_error": "In our tests on over 100 crystals, our DFT code's and VASP's mean charges of an element differed by 0.01 e in the median, and by about 0.3 e at most, in perchlorates, where our DFT code's match a calculation with all the electrons."}, "notes": ["Sites are numbered by element in the order of the structure's list, and are given only where an element's atoms differ by 0.05 e or more.", "A Bader charge is not an oxidation state: in a salt it's usually smaller, and in an alloy it also counts how the atoms share the space.", "Our own script averages the atoms' charges, and gives any maximum of the density on a bond between two like atoms of a non-metal or metalloid to those atoms.", "The remaining notes are on the crystal's structure and ground state.", "The gap in r²SCAN is typically 20 to 30% too narrow, by our tests."], "structure": {"cell": {"a": 10.199, "b": 8.357, "c": 10.286, "beta": 119.42}, "sites": [["N", "4e", 0.2076, 0.1684, 0.1769], ["H", "4e", 0.1002, 0.1723, 0.1606], ["H", "4e", 0.232, 0.0578, 0.1519], ["H", "4e", 0.2829, 0.1988, 0.2863], ["H", "4e", 0.2168, 0.2521, 0.1097], ["H", "4e", 0.3117, 0.5238, 0.4689], ["H", "4e", 0.4373, 0.5584, 0.6293], ["Y", "4e", 0.2551, 0.6386, 0.0379], ["S", "4e", 0.0584, 0.6362, 0.1838], ["S", "4e", 0.494, 0.2063, 0.5985], ["O", "4e", 0.074, 0.7423, 0.5863], ["O", "4e", 0.079, 0.7119, 0.3224], ["O", "4e", 0.0948, 0.066, 0.394], ["O", "4e", 0.1744, 0.514, 0.214], ["O", "4e", 0.3335, 0.5851, 0.5578], ["O", "4e", 0.3765, 0.6233, 0.9001], ["O", "4e", 0.4017, 0.0893, 0.6266], ["O", "4e", 0.4033, 0.2093, 0.9577], ["O", "4e", 0.4476, 0.678, 0.2763]], "relaxed_in": "r²SCAN", "starting_structure": "a measured one from the Crystallography Open Database"}, "values": {"mean_charges_e": {"N": -1.15, "H": 0.55, "Y": 2.39, "S": 4.1, "O": -1.41}, "charges_of_unlike_sites_e": {"H1": 0.51, "H2": 0.49, "H3": 0.53, "H4": 0.48, "H5": 0.64, "H6": 0.64, "O1": -1.43, "O2": -1.44, "O3": -1.44, "O4": -1.42, "O5": -1.25, "O6": -1.44, "O7": -1.44, "O8": -1.42, "O9": -1.44}, "mean_basin_volumes_Å3": {"N": 14.9, "H": 2.4, "Y": 12.1, "S": 3.4, "O": 15.5}}, "ground_state": {"method": "r²SCAN", "program": "our DFT code", "energy_above_hull_meV_per_atom": 0, "magnetic_order": "none"}, "run_times": {"this_property": ["Our DFT code, r²SCAN single point with Bader charges (76 atoms, 60 k-points): 43 s on 16 vCPUs (AMD EPYC)."]}}